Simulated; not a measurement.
{"formula": "Ba2MnO3F", "space_group": "P4/nmm", "property": "relaxed structure and formation energy", "method": {"name": "r²SCAN+U (U = 1.7 eV on Mn)", "program": "dft", "known_error": "On oxides and halides with a U in our tests, it missed measured formation enthalpies by 0.03 eV per atom and volumes by 1% on average. Its competing phases and elements may have used any of our builds. Put on one zero, their energies agreed within 0.13 meV per atom in nine of ten, but about one magnetic run in fifty ended in another state."}, "notes": ["A learned potential took the relaxation's first steps, and DFT finished it. No distortion of lower symmetry was looked for, except any that an order of spins or orbitals brings, so the crystal may be unstable against one.", "The hull is built from a list of measured and predicted phases of these elements, in the same method. Most of those were relaxed by a learned potential and then loosely by DFT, which in a few left the potential's cell as it was.", "The energies of the metals with a U, and of O₂, F₂ and Cl₂, each have a shift that is fitted to measured formation enthalpies.", "In our tests on fluorides of Cr and Co, the method favoured the metal's higher valence by about 0.2 eV per metal atom, which bears on the energy above the hull.", "The states at the Fermi level are averaged over about 0.1 eV.", "A label such as Ba1 counts that element's sites, in the structure's order.", "The formation energy is relative to bcc Ba, Mn's fitted energy, O₂'s fitted energy and F₂'s fitted energy.", "Our list of phases has no other structure of this formula, so none was compared.", "r²SCAN+U can choose the wrong magnetic order, or give one to a crystal that really has none."], "caution": "Some of these results are doubtful; see the notes after them.", "values": {"formation_energy_eV_per_atom": -2.946, "energy_above_hull_meV_per_atom": 22, "band_gap_eV": 0.0, "states_at_fermi_level_per_eV_per_atom": 0.14, "unenhanced_sommerfeld_coefficient_mJ_per_K2_per_mol_of_atoms": 0.32, "density_g_per_cm3": 5.97, "volume_Å3_per_atom": 15.76, "magnetic_order": "ferromagnetic", "kind_of_order_is_decided_in_this_method": false, "net_moment_μB_per_formula_unit": 4.0, "dimensions_of_bonding": 3, "is_polar": false, "nearest_neighbours_Å": {"Mn–O": 1.99, "Ba–O": 2.67, "Ba–F": 2.75}, "neighbours": {"Ba1": "9 O (1 at 2.72, 4 at 2.78 and 4 at 2.90 Å)", "Ba2": "4 O at 2.67 Å and 5 F (1 at 2.75 and 4 at 2.88 Å)", "Mn": "5 O (4 at 1.99 and 1 at 2.01 Å) and 1 F at 2.85 Å [MnO₅ square pyramid]", "O1": "1 Mn at 2.01 Å and 5 Ba (1 at 2.72 and 4 at 2.78 Å)", "O2": "2 Mn at 1.99 Å (163° apart) and 4 Ba (2 at 2.67 and 2 at 2.90 Å)", "F": "5 Ba (1 at 2.75 and 4 at 2.88 Å) and 1 Mn at 2.85 Å"}, "shortest_distances_of_other_pairs_Å": {"Ba–Mn": 3.33, "Ba–Ba": 3.93, "Mn–Mn": 3.93}, "lowest_mixture_of_other_formulas": [{"formula": "Ba4Mn2O7", "space_group": "Cmce", "share_of_atoms": 0.464, "formation_energy_eV_per_atom": -2.684, "structure_is_by_analogy": true}, {"formula": "Ba2Mn2O5", "space_group": "Ama2", "share_of_atoms": 0.321, "formation_energy_eV_per_atom": -2.559, "structure_is_from": "our own calculations"}, {"formula": "BaF2", "space_group": "Fm-3m", "share_of_atoms": 0.214, "formation_energy_eV_per_atom": -4.197, "structure_is_from": "the Materials Project"}], "energy_above_that_mixture_meV_per_atom": 22}, "structure": {"origin_choice": 2, "cell": {"a": 3.929, "c": 14.29}, "sites": [["Ba", "2c", 0.25, 0.25, 0.1013], ["Ba", "2c", 0.25, 0.25, 0.3777], ["Mn", "2c", 0.25, 0.25, 0.77], ["O", "2c", 0.25, 0.25, 0.9109], ["O", "4f", 0.75, 0.25, 0.2507], ["F", "2c", 0.25, 0.25, 0.5705]], "relaxed_in": "r²SCAN+U (U = 1.7 eV on Mn)", "before_relaxation": {"source": "a calculated one from the Open Quantum Materials Database", "space_group": "P4/nmm", "origin_choice": 2, "cell": {"a": 3.924, "c": 14.201}, "sites": [["Ba", "2c", 0.25, 0.25, 0.1008], ["Ba", "2c", 0.25, 0.25, 0.3791], ["Mn", "2c", 0.25, 0.25, 0.7701], ["O", "2c", 0.25, 0.25, 0.9132], ["O", "4f", 0.75, 0.25, 0.2513], ["F", "2c", 0.25, 0.25, 0.5706]]}}, "notes_on_the_results": {"notes": ["Another state ties with parallel spins, which are shown by convention.", "Through its 9 O, Ba1 shares faces with 5 Ba and 4 Mn, edges with 4 Ba, and corners with 8 Ba and 1 Mn. Through its 4 O and 5 F, Ba2 shares faces with 5 Ba and 4 Mn, edges with 4 Ba, and corners with 8 Ba and 1 Mn. Through its 5 O and 1 F, Mn shares faces with 8 Ba, and corners with 2 Ba and 4 Mn (Mn–O–Mn 163°).", "The relaxed crystal is itself among the listed phases, one built by analogy with a form of Ba₂ScO₃F.", "The magnetic order is undecided, since the lowest states are too close to rank with confidence.", "The Mn ions lie on a symmetry axis and, by a rough count from the net moment, may have their d level partly filled, and no run started from a Jahn–Teller distortion that alternates from ion to ion. So r²SCAN+U could have missed a gap that needs such a distortion, or an order of the orbitals or charges.", "Occupations of the d shells' natural orbitals, out of 1 for each spin, with U = 1.7 eV on Mn: Mn, majority 1.00, 0.99 × 2, 0.94, 0.56 and minority 0.21, 0.16, 0.09 × 3.", "The electrons with a U may settle in several states, and this is the lowest that a search found in this cell.", "It has no gap, as the valence and conduction bands overlap, by at least 0.49 eV.", "The crystal comes out as a metal with its U, which suits insulators: a U favours moments, and an order of charges or orbitals that would open a gap can be missed."]}, "run_times": {"relaxation_and_ground_state": ["The learned potential PET-OMat, first guess at the structure, which DFT may not use (14 atoms): 15 s on 4 vCPUs (AMD EPYC).", "r²SCAN+U single point, 9 runs (14 atoms, spin-polarised): from 11 s (32 k-points, light settings) to 29 s (256 k-points, light settings) on 4 vCPUs (AMD EPYC), summing to 2.6 min.", "r²SCAN+U single point, 7 runs (spin-polarised): from 12 s (28 atoms, 64 k-points, light settings) to 40 s (56 atoms, 64 k-points, light settings) on 16 vCPUs (AMD EPYC), summing to 2.6 min.", "r²SCAN+U search for the lowest filling of the orbitals, 2 runs (14 atoms, 16 k-points, spin-polarised, light settings): 15 to 37 s each on 4 vCPUs (AMD EPYC).", "r²SCAN+U relaxation (14 atoms, 196 k-points, spin-polarised, 6 steps): 20 s on 16 vCPUs (AMD EPYC).", "r²SCAN+U single point with band energies, 4 runs (14 atoms, 392 k-points, spin-polarised): from 18 s (bands at 15 k-points) to 57 s (bands at 315 k-points) on 16 vCPUs (AMD EPYC), summing to 2.1 min.", "Together these used 96 vCPU-minutes."]}}